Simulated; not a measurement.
{"formula": "AgCd2GaSe4", "space_group": "Pm", "property": "lattice thermal conductivity", "of": {"temperature_K": 600}, "method": {"name": "the phonons' Boltzmann equation by relaxation times, with three-phonon and isotope scattering but none by electrons, and wave-like tunnelling between branches, on forces from r²SCAN+rVV10", "program": "The DFT code and phono3py 4.13, with our own scripts for the force constants", "known_error": "In our tests near 300 K, some in PBEsol, crystals that were too anharmonic for this method or had imaginary modes came out at 0.3 to 4 times the measured value."}, "notes": ["The crystal is taken as perfectly ordered, and any mixing of its elements on one kind of site, as in a solid solution, would usually lower the conductivity, and greatly if their masses differ widely.", "An element's sites are numbered in the order in which the structure lists them.", "The supercells' electrons are smeared by 0.2 eV, which weakens any anomaly that comes from the Fermi surface.", "The remaining notes are on the crystal's structure and ground state.", "r²SCAN+rVV10 puts Cu's and Ag's filled d levels too high, so such a compound's gap is typically 0.6 to 1.1 eV too narrow, and can close."], "caution": "Some of these results are doubtful; see the notes after them.", "values": {"conductivity_W_per_m_K": null}, "structure": {"cell": {"a": 6.955, "b": 4.15, "c": 7.418, "beta": 90.74}, "sites": [["Ag", "1a", 0, 0, 0], ["Cd", "1b", 0.0236, 0.5, 0.4978], ["Cd", "1b", 0.4805, 0.5, 0.8529], ["Ga", "1a", 0.4998, 0, 0.3322], ["Se", "1a", 0.1573, 0, 0.3217], ["Se", "1a", 0.6291, 0, 0.0341], ["Se", "1b", 0.1146, 0.5, 0.8296], ["Se", "1b", 0.6249, 0.5, 0.4947]], "relaxed_in": "r²SCAN+rVV10", "starting_structure": "a calculated one from the Materials Project"}, "ground_state": {"method": "r²SCAN+rVV10", "program": "dft", "energy_above_hull_meV_per_atom": 80, "magnetic_order": "none"}, "notes_on_the_results": {"notes": ["The conductivity isn't settled, since the fitted force constants give imaginary phonons, among them one of 22i cm⁻¹ at Γ, moving the atoms mostly along b, with 47% of its kinetic energy on Ag, 35% on Se (26% on Se3) and 17% on Cd (12% on Cd1), so the crystal may be unstable at 0 K in this method, though the error from the fit or the k-points can be as large in a soft mode.", "With the imaginary modes simply left out, phono3py gives 0.70 W/(m K) at 600 K, as a mean over directions, with principal values from 0.49 to 0.89. That is by relaxation times and tunnelling, and without four-phonon scattering. It may be far off, and counts as no value. In our test in DFT, five real crystals with modes of up to 110i cm⁻¹ came out at 0.3 to 1.9 times their measured conductivities.", "In r²SCAN+rVV10 the crystal has no gap, or one of under 0.1 eV. Heat that electrons carry, which is most of a good metal's, is left out, and so is their scattering of phonons. In our test, InAs, InSb and black phosphorus, whose calculated gaps are under 0.1 eV, came within 13% of their measured conductivities. Cu, TiC and θ-TaN came within 15% of the lattice's part in published calculations that have that scattering, but W was 4 times as high. Al was about 2 to 3.5 times as high as published even without it. TiN, HfN, TaC and NbC, which were checked for their high values, were 4 to 9 times as high as published lattice parts.", "Its harmonic spectrum, by frozen waves, leaves it unsettled whether any mode is imaginary. The lowest came out at 22i cm⁻¹ at Γ.", "The remaining notes are on the crystal's structure and ground state.", "Another structure of this formula, one from Alexandria in space group I-42m, lies 78 meV per atom below the crystal."]}, "run_times": {"this_property": ["Drawing of randomly displaced supercells: 2 s on 4 vCPUs (AMD EPYC).", "r²SCAN+rVV10 single point, 182 runs: from 13 s (32 atoms, 18 k-points) to 60 s (24 atoms, 80 k-points) on 16 vCPUs, summing to 85 min.", "phono3py, harmonic phonons, after a fit of force constants to given forces (8 atoms, 1,377 q-points): 84 s on 16 vCPUs (AMD EPYC).", "phono3py, phonon Boltzmann transport by relaxation times with three-phonon scattering, after a fit of force constants to given forces (8 atoms, 1,377 q-points): 5.3 min on 16 vCPUs (AMD EPYC).", "Together these used 25 vCPU-hours."]}}